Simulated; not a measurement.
{"formula": "Co4Ni8Cu", "space_group": "C2/m", "property": "electric field gradients and quadrupole couplings", "method": {"name": "r²SCAN", "program": "our DFT code", "known_error": "In our tests on 74 crystals, none a known magnet or with a U, 83 quadrupole couplings lay typically 10% from the measured ones, but small ones can be far off, and in four salts with nearly degenerate d orbitals Fe's Mössbauer splittings were mostly 1.6 to 3 times too large."}, "notes": ["The gradients are for atoms at rest. Vzz is the tensor's principal value of largest size. A coupling is the size of eQVzz/h, for the isotope's tabulated quadrupole moment Q (Stone, IAEA, INDC(NDS)-0833, 2021). A site's number counts its element's sites in the structure's order.", "The gradient at Ni1, Ni2, Ni3 and Ni4 is less sure than the known error says. In our repeats of gradients over 0.3 × 10²¹ V/m² that passed our other checks, our DFT code's and VASP's sizes differed by over a quarter at 17 of 48 sites of Ni and 12 of 44 of Ir, against 4% of all others.", "The gradients are those of the magnetic state, whose order, uneven filling of the orbitals or slight distortion can give a site a gradient or an asymmetry that the structure's symmetry forbids. Where it makes a site's atoms differ, the largest is given. An NQR line leaves out the hyperfine field of that order, which would split it.", "The remaining notes are on the crystal's structure and ground state.", "r²SCAN puts the magnetic metals Cr, Fe and Co too low in energy beside many of their compounds, so one that has been made can seem unstable, most of all where that element is among its competing phases.", "r²SCAN can give a metal moments that are too large, or that the real one lacks, and can choose the wrong order."], "structure": {"cell": {"a": 7.664, "b": 3.544, "c": 10.244, "beta": 92.27}, "sites": [["Co", "4i", 0.1549, 0, 0.5367], ["Co", "4i", 0.3825, 0, 0.8434], ["Ni", "4i", 0.0768, 0, 0.7677], ["Ni", "4i", 0.2316, 0, 0.3089], ["Ni", "4i", 0.3079, 0, 0.0785], ["Ni", "4i", 0.4612, 0, 0.6156], ["Cu", "2a", 0, 0, 0]], "relaxed_in": "r²SCAN", "starting_structure": "a calculated one from the Alexandria database"}, "values": {"sites": {"Co1": {"Vzz_1e21_V_per_m2": 2.16, "asymmetry": 0.69, "isotope": "59Co", "quadrupole_coupling_size_MHz": 22.0, "highest_NQR_line_MHz": 4.47}, "Co2": {"Vzz_1e21_V_per_m2": 4.2, "asymmetry": 0.06, "isotope": "59Co", "quadrupole_coupling_size_MHz": 42.7, "highest_NQR_line_MHz": 9.14}, "Ni1": {"Vzz_1e21_V_per_m2": -0.65, "asymmetry": 0.08, "isotope": "61Ni", "quadrupole_coupling_size_MHz": 2.53, "highest_NQR_line_MHz": 1.27}, "Ni2": {"Vzz_1e21_V_per_m2": 1.14, "asymmetry": 0.62, "isotope": "61Ni", "quadrupole_coupling_size_MHz": 4.47, "highest_NQR_line_MHz": 2.37}, "Ni3": {"Vzz_1e21_V_per_m2": -1.07, "asymmetry": 0.16, "isotope": "61Ni", "quadrupole_coupling_size_MHz": 4.18, "highest_NQR_line_MHz": 2.1}, "Ni4": {"Vzz_1e21_V_per_m2": -0.31, "asymmetry": 0.48, "isotope": "61Ni", "quadrupole_coupling_size_MHz": 1.23, "highest_NQR_line_MHz": 0.64}, "Cu": {"Vzz_1e21_V_per_m2": -0.82, "asymmetry": 0.37, "Vzz_axis": "at 46° to its shortest bond (to Ni)", "isotope": "63Cu", "quadrupole_coupling_size_MHz": 4.35, "highest_NQR_line_MHz": 2.23}}}, "ground_state": {"method": "r²SCAN", "program": "our DFT code", "energy_above_hull_meV_per_atom": 39, "magnetic_order": "ferromagnetic"}, "notes_on_the_results": {"notes": ["By Löwdin's projections, Cu's d orbitals hold 9.74 electrons, and dxy + dx²−y² − (dxz + dyz)/2 − dz² is −0.01, with z along the axis of Vzz. These counts move charge from anions to cations, so they compare only between sites with like neighbours, and to about 0.03 electron. A positive imbalance makes Vzz more positive, but uneven p orbitals, which aren't counted, often outweigh it.", "At Co1, Co2, Ni1, Ni2, Ni3 and Ni4, a coarser mesh of k-points may change the gradient by up to a quarter, or by 0.04 × 10²¹ V/m² where it is small."]}, "run_times": {"this_property": ["Our DFT code, r²SCAN single point with electric field gradients, 2 runs (13 atoms, spin-polarised): 4.9 min (768 k-points) and 7.9 min (1,500 k-points) on 16 vCPUs (Intel Xeon).", "Our DFT code, r²SCAN single point (13 atoms, 768 k-points, spin-polarised): 5.0 min on 16 vCPUs (Intel Xeon).", "Together these used 4.8 vCPU-hours."]}}